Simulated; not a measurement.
{"formula": "Sr3BiFe2O9", "space_group": "P-3m1", "property": "electric field gradients and quadrupole couplings", "method": {"name": "r²SCAN+U (U = 2.5 eV on Fe)", "program": "dft", "known_error": "In our tests on 74 crystals, none a known magnet or with a U, 83 quadrupole couplings lay typically 10% from the measured ones, but small ones can be far off, and in four salts with nearly degenerate d orbitals Fe's Mössbauer splittings were mostly 1.6 to 3 times too large."}, "notes": ["The gradients are for atoms at rest. Vzz is the tensor's principal value of largest size. A coupling is the size of eQVzz/h, for the isotope's tabulated quadrupole moment Q (Stone, IAEA, INDC(NDS)-0833, 2021, and for Bi arXiv:2503.19488). A site's number counts its element's sites in the structure's order. The gradients are calculated with harder PAW data than usual, which can change the gradients at elements other than Bi by about a tenth.", "Spin–orbit coupling is left out, which can move the gradients at and beside Bi. In our tests it moved some heavy elements' by next to nothing, and Bi's in Bi₂Se₃ by over half.", "The gradients are those of the magnetic state, whose order, uneven filling of the orbitals or slight distortion can give a site a gradient or an asymmetry that the structure's symmetry forbids. Where it makes a site's atoms differ, the largest is given. An NQR line leaves out the hyperfine field of that order, which would split it.", "The remaining notes are on the crystal's structure and ground state.", "r²SCAN+U can choose the wrong magnetic order, or give one to a crystal that really has none."], "caution": "Some of these results are doubtful; see the notes after them.", "values": {"sites": {"Sr1": {"Vzz_1e21_V_per_m2": 1.02, "asymmetry": 0.0, "isotope": "87Sr", "quadrupole_coupling_size_MHz": 7.55, "highest_NQR_line_MHz": 1.26}, "Sr2": {"Vzz_1e21_V_per_m2": 0.11, "asymmetry": 0.0, "isotope": "87Sr", "quadrupole_coupling_size_MHz": 0.778, "highest_NQR_line_MHz": 0.13}, "Bi": {"Vzz_1e21_V_per_m2": -2.46, "asymmetry": 0.0, "Vzz_axis": "along c", "isotope": "209Bi", "quadrupole_coupling_size_MHz": 25.1, "highest_NQR_line_MHz": 4.19}, "Fe": {"Vzz_1e21_V_per_m2": 0.01}, "O1": {"Vzz_1e21_V_per_m2": 10.8, "asymmetry": 0.0, "isotope": "17O", "quadrupole_coupling_size_MHz": 6.69, "highest_NQR_line_MHz": 2.01}, "O2": {"Vzz_1e21_V_per_m2": 11.7, "asymmetry": 0.03, "isotope": "17O", "quadrupole_coupling_size_MHz": 7.22, "highest_NQR_line_MHz": 2.17}}}, "structure": {"cell": {"a": 5.624, "c": 6.947}, "sites": [["Sr", "1a", 0, 0, 0], ["Sr", "2d", "1/3", "2/3", 0.3163], ["Bi", "1b", 0, 0, 0.5], ["Fe", "2d", "1/3", "2/3", 0.8438], ["O", "3e", 0.5, 0, 0], ["O", "6i", 0.1711, 0.8289, 0.676]], "relaxed_in": "r²SCAN+U (U = 2.5 eV on Fe)", "starting_structure": "a calculated one from the Alexandria database"}, "ground_state": {"method": "r²SCAN+U", "program": "dft", "energy_above_hull_meV_per_atom": 37, "magnetic_order": "antiferromagnetic"}, "notes_on_the_results": {"notes": ["By Löwdin's projections, Bi's p orbital along the axis of Vzz holds 0.57 electrons, and the two across it 0.57 each on average. These counts move charge from anions to cations, so they compare only between sites with like neighbours, and to about 0.03 electron. In our tests an imbalance of under 0.2 electron followed the gradient poorly.", "At Sr1, Sr2, Fe, O1 and O2, a coarser mesh of k-points may change the gradient by up to a quarter, or by 0.04 × 10²¹ V/m² where it is small.", "At Fe the asymmetry comes out as 0.00. Only Vzz is given as a value, and it shows only that the gradient is near zero, since in a metal so small a one may be mostly the k-mesh's noise.", "The remaining notes are on the crystal's structure and ground state.", "The Fe ions lie on a symmetry axis and, by a rough count from the net moment, may have their d level partly filled, and no run started from a Jahn–Teller distortion that alternates from ion to ion. So r²SCAN+U could have missed a gap that needs such a distortion, or an order of the orbitals or charges.", "The electrons with a U may settle in several states, and this is the lowest that a search found in this cell.", "The ground state's Fermi level lies about 0.5 eV below a gap of about 0.8 eV, with 2 holes between them for every 30 atoms.", "The crystal comes out as a metal with its U, which suits insulators: a U favours moments, and an order of charges or orbitals that would open a gap can be missed."]}, "run_times": {"this_property": ["r²SCAN+U single point with electric field gradients, 2 runs (30 atoms, spin-polarised, 800 eV cutoff): 42 s (144 k-points) and 47 s (243 k-points) on 16 vCPUs (AMD EPYC).", "r²SCAN+U single point (30 atoms, 432 k-points, spin-polarised): 55 s on 16 vCPUs (AMD EPYC).", "Together these used 38 vCPU-minutes."]}}